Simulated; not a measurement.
{"formula": "TlFe3F9", "space_group": "Amm2", "property": "relaxed structure and formation energy", "method": {"name": "r²SCAN+U (U = 2.5 eV on Fe)", "program": "our DFT code", "known_error": "On oxides and halides with a U in our tests, it missed measured formation enthalpies by 0.03 eV per atom and volumes by 1% on average. Its competing phases and elements may have used any of our builds. Put on one zero, their energies agreed within 0.13 meV per atom in nine of ten, but about one magnetic run in fifty ended in another state."}, "notes": ["A learned potential took the relaxation's first steps, and DFT finished it. No distortion of lower symmetry was looked for, except any that an order of spins or orbitals brings, so the crystal may be unstable against one.", "The values with spin–orbit coupling rest on a further run, with no atom moved and the spins started along c. All the others leave it out. In our tests on six compounds, our DFT code and VASP differed by 0.01 eV per atom on average in the coupling's effect on the formation energy.", "The hull is built from a list of measured and predicted phases of these elements, in the same method. Most of those were relaxed by a learned potential and then loosely by DFT, which in a few left the potential's cell as it was.", "The energies of the metals with a U, and of O₂, F₂ and Cl₂, each have a shift that is fitted to measured formation enthalpies.", "In our tests on fluorides of Cr and Co, the method favoured the metal's higher valence by about 0.2 eV per metal atom, which bears on the energy above the hull.", "A label such as Fe1 counts that element's sites, in the structure's order.", "The formation energy is relative to hcp Tl, Fe's fitted energy and F₂'s fitted energy.", "Our list of phases has no other structure of this formula, so none was compared.", "Its gap is called direct or indirect in the zone of the magnetic cell, which is twice as large as the crystal's primitive cell and folds its bands.", "In our tests on five chlorides and bromides, the gap in r²SCAN with a U was up to 1.5 eV too narrow. We have tested no fluoride, whose gap may be several eV too narrow.", "r²SCAN+U can choose the wrong magnetic order, or give one to a crystal that really has none.", "With a U, an order of the d orbitals can distort a crystal far more than it really does."], "caution": "Some of these results are doubtful; see the notes after them.", "values": {"formation_energy_eV_per_atom": -2.523, "energy_above_hull_meV_per_atom": 6, "band_gap_eV": 0.62, "gap_is_direct": true, "least_direct_gap_eV": 0.62, "density_g_per_cm3": 4.64, "volume_Å3_per_atom": 14.94, "magnetic_order": "antiferromagnetic", "kind_of_order_is_decided_in_this_method": true, "net_moment_μB_per_formula_unit": 0.0, "formation_energy_with_spin_orbit_eV_per_atom": -2.507, "band_gap_with_spin_orbit_eV": 0.61, "dimensions_of_bonding": 3, "is_polar": true, "nearest_neighbours_Å": {"Fe–F": 1.88, "Tl–F": 2.79}, "neighbours": {"Tl": "5 F (4 at 2.79 and 1 at 2.85 Å) [2 more F at 3.42 Å]", "Fe1": "6 F (2 at 1.97, 2 at 2.07 and 2 at 2.18 Å) [FeF₆ octahedron, uneven bonds, angles 79 to 99°]", "Fe2": "6 F (1 at 1.88, 2 at 1.94 and 3 at 1.95 Å) [FeF₆ octahedron, angles 86 to 92°]", "F1": "2 Fe at 1.97 Å (164° apart) and 1 Tl at 2.85 Å", "F2 and F5": "2 Fe at 1.94 to 1.95 Å (157 to 175° apart)", "F3": "2 Fe at 1.94 and 2.18 Å (137° apart) and 2 Tl at 2.79 Å", "F4": "2 Fe at 1.88 and 2.07 Å (142° apart)"}, "shortest_distances_of_other_pairs_Å": {"Tl–Fe": 3.68, "Fe–Fe": 3.73, "Tl–Tl": 3.9}, "lowest_mixture_of_other_formulas": [{"formula": "TlFe2F6", "space_group": "Pnma", "share_of_atoms": 0.692, "formation_energy_eV_per_atom": -2.481, "structure_is_by_analogy": true}, {"formula": "FeF3", "space_group": "R-3c", "share_of_atoms": 0.308, "formation_energy_eV_per_atom": -2.638, "structure_is_from": "the Materials Project"}], "energy_above_that_mixture_meV_per_atom": 6}, "structure": {"cell": {"a": 3.898, "b": 13.078, "c": 7.62}, "sites": [["Tl", "2a", 0, 0, 0], ["Fe", "2b", 0.5, 0, 0.4098], ["Fe", "4e", 0.5, 0.2476, 0.6528], ["F", "2a", 0, 0, 0.3744], ["F", "4d", 0, 0.2462, 0.1515], ["F", "4e", 0.5, 0.1054, 0.1884], ["F", "4e", 0.5, 0.1061, 0.6109], ["F", "4e", 0.5, 0.2209, 0.9026]], "relaxed_in": "r²SCAN+U (U = 2.5 eV on Fe)", "before_relaxation": {"source": "a calculated one from the Alexandria database", "space_group": "P6/mmm", "cell": {"a": 7.614, "c": 3.951}, "sites": [["Tl", "1a", 0, 0, 0], ["Fe", "3g", 0.5, 0, 0.5], ["F", "3f", 0.5, 0, 0], ["F", "6m", 0.204, 0.408, 0.5]]}}, "notes_on_the_results": {"notes": ["The crystal's relaxation began in space group P6/mmm with 13 atoms in the primitive cell, and didn't keep that symmetry.", "Through its 5 F, Tl shares faces with 2 Fe, edges with 2 Tl, and corners with 4 Fe. Through its 6 F, Fe1 shares faces with 2 Tl, and corners with 6 Fe (Fe–F–Fe 137 to 164°). Through its 6 F, Fe2 shares corners with 2 Tl and 6 Fe (Fe–F–Fe 137 to 175°).", "Occupations of the d shells' natural orbitals, out of 1 for each spin, with U = 2.5 eV on Fe: Fe2, majority 0.99 × 5 and minority 0.22, 0.19, 0.08 × 2, 0.07; Fe1, majority 1.00 × 3, 0.99 × 2 and minority 0.99, 0.10, 0.06, 0.03 × 2.", "The electrons with a U may settle in several states, and this is the lowest that a search found in this cell. The orbitals with a U have less symmetry than the starting structure, and the atoms were free to follow."]}, "run_times": {"relaxation_and_ground_state": ["The learned potential PET-OMat, first guess at the structure, which DFT may not use (13 atoms): 11 s on 4 vCPUs (AMD EPYC).", "Our DFT code, r²SCAN+U single point, 2 runs (spin-polarised): 20 s (13 atoms, 54 k-points) and 39 s (26 atoms, 4×4×4 k-mesh, light settings) on 4 vCPUs (Intel Xeon).", "Our DFT code, r²SCAN+U search for the lowest filling of the orbitals, 3 runs (spin-polarised, light settings): from 41 s (26 atoms, 2×2×2 k-mesh) to 5.2 min (13 atoms, 16 k-points) on 4 vCPUs (Intel Xeon), summing to 9.9 min.", "Our DFT code, r²SCAN+U single point, 14 runs: from 9 s (13 atoms, 128 k-points, light settings) to 48 s (13 atoms, 54 k-points, spin-polarised) on 4 vCPUs (Intel Xeon), summing to 7.0 min.", "Our DFT code, r²SCAN+U single point, 13 runs (spin-polarised, light settings): from 6 s (13 atoms, 120 k-points) to 39 s (26 atoms, 64 k-points) on 16 vCPUs, summing to 4.2 min.", "Our DFT code, r²SCAN+U relaxation, 12 runs (spin-polarised): from 8 s (13 atoms, 250 k-points, 5 steps) to 4.5 min (26 atoms, 312 k-points, 2 steps) on 16 vCPUs, summing to 19 min.", "Our DFT code, r²SCAN+U single point with band energies, 3 runs (26 atoms, spin-polarised): from 31 s (32 k-points, bands at 9 k-points) to 2.1 min (5×5×5 k-mesh, bands at 78 k-points) on 16 vCPUs (Intel Xeon), summing to 3.6 min.", "Our DFT code, r²SCAN+U+SOC single point with band energies (26 atoms, 32 k-points, bands at 9 k-points): 66 s on 16 vCPUs (Intel Xeon).", "Together these used 8.6 vCPU-hours."]}}